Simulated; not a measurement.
{"formula": "Na2NbF6", "space_group": "P4_2/mnm", "property": "phonon spectrum", "method": {"name": "harmonic phonons by finite displacements in r²SCAN", "program": "Our DFT code for the forces and phonopy 4.13 for the interpolation, with our own scripts for the force constants and sums", "known_error": "In our tests of r²SCAN, 11 of 136 crystals with a measured structure had an imaginary mode, and in 7 crystals whose lowest mode was at 20i to 73i cm⁻¹, VASP's lay within 9 cm⁻¹ of it."}, "notes": ["The force constants are from frozen waves at 6 distinct wavevectors, on a superlattice that is at least 9 Å across.", "The LO–TO splitting is from Born charges and ε∞ found by perturbation theory in our DFT code with PBEsol+U, on the crystal as relaxed in PBEsol+U, with a U of 3.5 eV on Nb, so the longitudinal modes and the highest frequency are less sure than the rest.", "The optical frequencies at Γ are without the shift of the longitudinal modes.", "The zone's boundary is listed only where a wave doubles the cell.", "The dispersion's lines are in the reciprocal axes of the conventional cell, and run from Γ up to the wave that doubles the primitive cell. A point with * is interpolated, which is least sure for the lowest branches, and can make a real mode imaginary. At ζ = 0 the longitudinal modes have their shift for that direction. On a superlattice under 10 Å across, a low mode with * can be off by half or more, as one was in our test of HfVGe.", "A negative frequency is an imaginary one.", "The remaining notes are on the crystal's structure and ground state.", "r²SCAN can choose the wrong magnetic order, or give one to a crystal that really has none."], "caution": "Some of these results are doubtful; see the notes after them.", "structure": {"cell": {"a": 4.997, "c": 10.28}, "sites": [["Na", "4e", 0, 0, 0.3326], ["Nb", "2a", 0, 0, 0], ["F", "4f", 0.275, 0.275, 0], ["F", "8j", 0.3142, 0.3142, 0.3517]], "relaxed_in": "r²SCAN", "starting_structure": "a measured one from the Crystallography Open Database"}, "values": {"has_imaginary_modes": true, "most_imaginary_frequency_cm-1": -116, "most_imaginary_at": "M", "highest_frequency_cm-1": 612, "optical_frequencies_at_gamma_cm-1": [-98, -53, 58, 62, 62, 71, 87, 87, 98, 111, 111, 114, 130, 130, 146, 158, 158, 159, 181, 181, 194, 194, 207, 211, 220, 220, 222, 224, 224, 228, 258, 258, 262, 271, 271, 271, 312, 318, 320, 483, 483, 491, 491, 495, 500, 502, 531, 531, 596, 599, 599], "highest_longitudinal_frequency_at_gamma_cm-1": 612, "frequencies_at_zone_boundary_cm-1": {"M": [-116, -116, 48, 48, 57, 57, 75, 75, 79, 79, 101, 101, 109, 109, 110, 110, 115, 115, 146, 146, 174, 174, 196, 196, 210, 210, 231, 231, 232, 232, 239, 239, 253, 253, 266, 266, 275, 275, 280, 280, 325, 325, 488, 488, 508, 508, 514, 514, 518, 518, 546, 546, 601, 601], "A": [-115, -115, 58, 58, 59, 59, 65, 65, 87, 87, 101, 101, 102, 102, 109, 109, 125, 125, 161, 161, 163, 163, 173, 173, 211, 211, 233, 233, 239, 239, 248, 248, 251, 251, 268, 268, 270, 270, 279, 279, 326, 326, 488, 488, 507, 507, 510, 510, 525, 525, 545, 545, 601, 601], "X": [-100, -100, 65, 65, 73, 73, 81, 81, 95, 95, 96, 96, 110, 110, 141, 141, 155, 155, 170, 170, 172, 172, 178, 178, 198, 198, 204, 204, 212, 212, 226, 226, 243, 243, 250, 250, 252, 252, 296, 296, 344, 344, 483, 483, 488, 488, 498, 498, 531, 531, 593, 593, 601, 601], "R": [-99, -99, 61, 61, 78, 78, 80, 80, 96, 96, 98, 98, 117, 117, 144, 144, 148, 148, 166, 166, 168, 168, 176, 176, 205, 205, 207, 207, 212, 212, 214, 214, 239, 239, 256, 256, 260, 260, 294, 294, 343, 343, 487, 487, 489, 489, 495, 495, 525, 525, 598, 598, 598, 598], "Z": [-81, -81, 32, 32, 39, 39, 60, 60, 72, 72, 98, 98, 107, 107, 134, 134, 143, 143, 155, 155, 162, 162, 169, 169, 212, 212, 213, 213, 224, 224, 233, 233, 255, 255, 258, 258, 271, 271, 289, 289, 332, 332, 483, 483, 491, 491, 498, 498, 531, 531, 597, 597, 603, 603]}, "dispersion_cm-1": {"(ζ, 0, 0)": {"ζ = 0": [-98, -53, 0, 0, 0, 58, 62, 63, 71, 87, 87, 98, 111, 111, 114, 130, 146, 150, 158, 159, 176, 181, 181, 194, 203, 207, 211, 220, 220, 222, 224, 224, 228, 258, 258, 262, 271, 271, 288, 312, 318, 320, 483, 483, 491, 495, 500, 502, 511, 531, 596, 599, 599, 612], "ζ = 1/4*": [-102, -80, 38, 52, 57, 70, 75, 78, 79, 79, 94, 102, 107, 116, 124, 135, 141, 155, 166, 167, 170, 181, 184, 189, 189, 209, 210, 215, 217, 222, 229, 231, 233, 234, 241, 261, 262, 264, 293, 302, 332, 334, 483, 484, 484, 493, 497, 506, 506, 564, 574, 597, 599, 609], "ζ = 1/3*": [-103, -89, 48, 63, 66, 75, 75, 78, 85, 88, 95, 99, 107, 117, 132, 134, 145, 159, 161, 169, 175, 180, 183, 183, 187, 207, 211, 213, 213, 216, 227, 231, 234, 236, 242, 256, 259, 260, 295, 298, 338, 339, 483, 484, 484, 492, 497, 503, 512, 559, 577, 597, 599, 607], "ζ = 1/2": [-100, -100, 65, 65, 73, 73, 81, 81, 95, 95, 96, 96, 110, 110, 141, 141, 155, 155, 170, 170, 172, 172, 178, 178, 198, 198, 204, 204, 212, 212, 226, 226, 243, 243, 250, 250, 252, 252, 296, 296, 344, 344, 483, 483, 488, 488, 498, 498, 531, 531, 593, 593, 601, 601]}, "(ζ, ζ, 0)": {"ζ = 0": [-98, -53, 0, 0, 0, 58, 62, 63, 71, 87, 87, 98, 111, 111, 114, 130, 146, 150, 158, 159, 176, 181, 181, 194, 203, 207, 211, 220, 220, 222, 224, 224, 228, 258, 258, 262, 271, 271, 288, 312, 318, 320, 483, 483, 491, 495, 500, 502, 511, 531, 596, 599, 599, 612], "ζ = 1/4*": [-114, -97, 39, 49, 69, 70, 75, 77, 81, 83, 96, 96, 110, 116, 126, 131, 131, 151, 156, 157, 171, 182, 185, 190, 197, 208, 213, 215, 218, 226, 229, 238, 238, 238, 256, 256, 261, 276, 281, 300, 322, 344, 483, 484, 485, 495, 500, 509, 539, 540, 556, 584, 602, 608], "ζ = 3/8*": [-116, -111, 46, 60, 62, 71, 77, 80, 81, 88, 89, 94, 110, 113, 116, 119, 121, 121, 146, 150, 174, 177, 194, 196, 201, 211, 225, 227, 229, 230, 235, 244, 249, 251, 251, 258, 264, 276, 279, 292, 324, 337, 486, 487, 493, 502, 506, 516, 529, 530, 544, 564, 602, 603], "ζ = 1/2": [-116, -116, 48, 48, 57, 57, 75, 75, 79, 79, 101, 101, 109, 109, 110, 110, 115, 115, 146, 146, 174, 174, 196, 196, 210, 210, 231, 231, 232, 232, 239, 239, 253, 253, 266, 266, 275, 275, 280, 280, 325, 325, 488, 488, 508, 508, 514, 514, 518, 518, 546, 546, 601, 601]}, "(0, 0, ζ)": {"ζ = 0": [-98, -53, 0, 0, 0, 58, 62, 62, 71, 87, 87, 98, 111, 111, 114, 130, 130, 146, 158, 158, 159, 181, 181, 194, 194, 207, 211, 220, 220, 224, 224, 227, 258, 258, 258, 262, 271, 271, 271, 312, 318, 337, 483, 483, 491, 491, 495, 502, 531, 531, 596, 599, 599, 603], "ζ = 1/4*": [-94, -64, 17, 17, 38, 53, 53, 58, 66, 93, 93, 93, 109, 109, 122, 135, 135, 143, 157, 158, 158, 170, 170, 192, 203, 203, 216, 218, 218, 224, 224, 240, 251, 258, 258, 260, 271, 271, 277, 302, 325, 336, 483, 483, 491, 491, 496, 501, 531, 531, 597, 598, 601, 603], "ζ = 1/2": [-81, -81, 32, 32, 39, 39, 60, 60, 72, 72, 98, 98, 107, 107, 134, 134, 143, 143, 155, 155, 162, 162, 169, 169, 212, 212, 213, 213, 224, 224, 233, 233, 255, 255, 258, 258, 271, 271, 289, 289, 332, 332, 483, 483, 491, 491, 498, 498, 531, 531, 597, 597, 603, 603]}}, "density_of_states": {"bin_width_cm-1": 40, "percent_of_modes": [1, 10, 12, 9, 10, 15, 10, 4, 4, 0, 0, 0, 11, 4, 4, 3], "percent_imaginary": 3.7}, "mean_frequency_cm-1": null, "zero_point_energy_meV_per_atom": null, "vibrational_entropy_J_per_K_mol_atoms": null, "isochoric_heat_capacity_J_per_K_mol_atoms": null}, "ground_state": {"method": "r²SCAN", "program": "our DFT code", "energy_above_hull_meV_per_atom": 8, "magnetic_order": "ferromagnetic", "kind_of_order_is_decided_in_this_method": false}, "notes_on_the_results": {"notes": ["There are imaginary modes at 6 of the 6 wavevectors that were calculated. The lowest calculated mode is 116i cm⁻¹ at M. It has 100% of its kinetic energy on F, and moves the atoms mostly perpendicular to c. F moves furthest. So the crystal would distort at 0 K, unless zero-point motion prevents it. Heat can make such a structure stable, which harmonic phonons can't show.", "The sums over the modes don't count as values, since they need every mode to be real. With every imaginary mode, which is 3.7% of all, taken as a real one of the same size, the sums over the zone give a mean frequency of 253 cm⁻¹, a zero-point energy of 47.0 meV per atom, and at 298 K an entropy of 27.6 and a heat capacity of 21.4 J/(K·mol of atoms). The lowest gap in the spectrum runs from 347 to 478 cm⁻¹.", "The forces are those of its calculated ferromagnetic order at 0 K.", "The remaining notes are on the crystal's structure and ground state.", "The magnetic order is undecided, since the lowest states are too close to rank with confidence.", "Without a U, the gap in r²SCAN of a compound with moments on an open d shell can be several times too narrow."]}, "run_times": {"this_property": ["Our DFT code, r²SCAN single point, 42 runs (spin-polarised): from 16 s (18 atoms, 256 k-points) to 4.7 min (36 atoms, 128 k-points) on 16 vCPUs, summing to 1.8 h.", "Our DFT code, PBEsol+U single point, 5 runs (18 atoms, spin-polarised): from 8 s (75 k-points) to 20 s (144 k-points) on 4 vCPUs (AMD EPYC), summing to 54 s.", "Our DFT code, PBEsol+U search for the lowest filling of the orbitals, 2 runs (18 atoms, 8 k-points, spin-polarised, light settings): 6 to 55 s each on 4 vCPUs (AMD EPYC).", "Our DFT code, PBEsol+U relaxation (18 atoms, 75 k-points, spin-polarised, 6 steps): 9 s on 16 vCPUs (AMD EPYC).", "Our DFT code, PBEsol+U single point with band energies (18 atoms, 144 k-points, bands at 45 k-points, spin-polarised): 12 s on 16 vCPUs (AMD EPYC).", "Our DFT code, PBEsol+U single point with band energies (18 atoms, 144 k-points, bands at 18 k-points, spin-polarised): 17 s on 4 vCPUs (AMD EPYC).", "Our DFT code, PBEsol+U DFPT permittivity and Born charges with their ground state (18 atoms, 64 k-points, further k-points of its own for the field's response, spin-polarised): 88 s on 16 vCPUs (AMD EPYC).", "phonopy, phonon spectrum and thermal properties from given force constants (18 atoms): 3 s on 4 vCPUs (AMD EPYC).", "phonopy, phonon density of states from given force constants (18 atoms): 2 s on 4 vCPUs (AMD EPYC).", "phonopy, phonon dispersion from given force constants (18 atoms): 2 s on 4 vCPUs (AMD EPYC).", "Together these used 29 vCPU-hours."]}}